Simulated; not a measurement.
{"formula": "Mg4SnSe6", "space_group": "Cc", "property": "point defect", "of": {"defect": "N on Se's site", "site": ["Se", "4a", 0.345, 0.2156, 0.5418]}, "method": {"name": "r²SCAN+rVV10 supercell at one k-point, searched from several starting structures in PBEsol, corrected for its size, and set against HSE06's band edges", "program": "VASP 6.6.1, with our DFT code for the band edges and the permittivity, and pydefect 0.10.1 for the correction", "known_error": "Twenty-four acceptors' levels were 0.26 eV from measured ones on average, and mostly too deep, and localised holes were up to 0.8 eV too deep; formation energies were 0.5 eV off for Schottky and Frenkel pairs, nearly all in halides, and a like calculation of neutral oxygen vacancies was 0.8 eV off."}, "notes": ["The remaining notes are on the crystal's structure and ground state.", "The gap in r²SCAN+rVV10 is typically 20 to 30% too narrow, by our tests."], "caution": "Some of these results are doubtful; see the notes after them.", "values": {"host_band_gap_eV": 2.68, "stable_charges": [1, 0, -1], "transition_levels": [{"charges": "+1/0", "above_valence_band_eV": 0.74, "below_conduction_band_eV": 1.94}, {"charges": "0/-1", "above_valence_band_eV": 0.87, "below_conduction_band_eV": 1.81, "kind": "hole localised at the defect"}], "formation_energy_with_fermi_level_at_valence_band_top_eV": {"+1": 2.14, "0": 2.88, "-1": 3.76}, "formation_energy_with_fermi_level_in_mid_gap_eV": 2.42, "growth_for_these_energies": {"favours_the_defect": "most", "chemical_potentials_from_elements_at_0_K_eV": {"N": -1.03, "Se": -0.37}, "in_equilibrium_with": ["the phases into which the crystal would decompose, in its place", "N₂ gas at 1000 K and 1 bar", "solid SnSe₂ from the Materials Project", "solid SnSe from the Materials Project"]}, "unpaired_electrons": {"+1": 0, "0": 1, "-1": 0}}, "structure": {"cell": {"a": 12.886, "b": 7.339, "c": 13.01, "beta": 108.16}, "sites": [["Mg", "4a", 0, 0.1007, 0], ["Mg", "4a", 0.1253, 0.1031, 0.7897], ["Mg", "4a", 0.152, 0.3814, 0.4848], ["Mg", "4a", 0.3499, 0.1494, 0.1223], ["Sn", "4a", 0.4153, 0.2772, 0.7435], ["Se", "4a", 0.0331, 0.2228, 0.5891], ["Se", "4a", 0.1172, 0.2661, 0.2883], ["Se", "4a", 0.1707, 0.266, 0.9825], ["Se", "4a", 0.3288, 0.0164, 0.8035], ["Se", "4a", 0.345, 0.2156, 0.5418], ["Se", "4a", 0.3928, 0.4018, 0.2919]], "relaxed_in": "r²SCAN+rVV10", "starting_structure": "a calculated one from the Alexandria database"}, "ground_state": {"method": "r²SCAN+rVV10", "program": "our DFT code", "energy_above_hull_meV_per_atom": 100, "magnetic_order": "none"}, "notes_on_the_results": {"notes": ["Charges from +1 to −1 were calculated, in a supercell of 66 atoms whose images lie 12.8 Å apart. There, at one mean-value k-point, away from Γ, VASP relaxed eleven defect structures with PBEsol, and then, with r²SCAN+rVV10, the best at each charge that the defect held. A relaxation stops, often at its first step in the second functional, once it is predicted to gain under 4 meV more in the first or 8 meV in the second, and that gain is counted. One that runs out of steps may have up to 50 meV left. The size correction (after Kumagai and Oba) uses a static permittivity of 9.3 to 11.1 by axis. Of two sites it is on the one that is lowest at a charge of −1, by 0.93 eV in PBEsol. Its other charges were started only there, and on another site its levels may differ. Of the six sites that Se has, only three were calculated.", "Aligned by the mean electrostatic potential, HSE06's valence-band top lies 0.32 eV below r²SCAN+rVV10's, and its conduction-band bottom 0.15 eV above r²SCAN+rVV10's, whose gap is 2.22 eV with the supercell's settings. These values leave out spin–orbit coupling, which narrows the ground state's gap by 0.07 eV. Unless it is said below, a deep level stays put while those edges move, so its depth changes by that edge's shift.", "At the level (0/−1) the hole is localised on a pair of Se that were 3.12 Å apart. Its energy is taken from the orbital that it empties, in the distorted cell with that orbital filled, since r²SCAN would spread it out, and moves with the valence-band top from r²SCAN to HSE06. In our tests holes that spread this far over their neighbours came out 0.2 to 0.3 eV too deep in a cell of the usual size.", "At a charge of −1, it has 1 Sn at 2.05 Å and 3 Mg at 2.06 to 2.14 Å, where Se had 1 Sn at 2.54 Å and 3 Mg at 2.60 to 2.87 Å, and lies 0.3 Å off the site, and one Mg atom has moved 1.1 Å towards the defect's site. At a charge of +1, it has 1 Sn at 2.04 Å and 3 Mg at 2.09 to 2.14 Å, where Se had 1 Sn at 2.54 Å and 3 Mg at 2.60 to 2.87 Å, and one Mg atom has moved 1.4 Å towards the defect's site. At a charge of 0 the defect has the localised hole. It is shared by two Se, which close from 3.12 to 2.95 Å and hold 37% and 22% of its orbital.", "These energies put the crystal 100 meV per atom above its competing phases of other formulas, so it is taken as level with them, which narrows the chemical potentials' range or fixes them.", "The following capture's numbers are only for information, and aren't settled, since the carrier is loosely trapped, and in GaN such a one's emission came out 0.8 eV too low. At a charge of 0 the defect can capture an electron from the conduction-band bottom, which frees 1.81 eV. The atoms then move, by 6.6 amu^½ Å in mass-weighted distance, and give 0.63 eV to phonons, so the emission peaks at 1.18 eV. Of that relaxation, 0.14 eV is the correction for the cell's size, mostly for the ions' polarisation beyond it. The motion and its forces are only those within the cell. By the forces that set off that motion, the phonons' mean energy is 23 meV, and so the Huang–Rhys factor is 27. That makes the band 0.28 eV wide at half its height in the cold, and 0.44 eV at 300 K. The two states' parabolas cross 0.56 eV up, which is the classical barrier to capture without light. Any error in HSE06's gap passes into these energies.", "It didn't settle on every site, so a lower one may have been missed.", "By this method a hole also traps itself in the perfect crystal, by 0.31 eV, so no more than the rest of its depth binds it to the defect.", "N₂ is taken as no richer than at 1000 K and 1 bar, and all else is at 0 K. No growth is in equilibrium with so unstable a crystal. Its own atoms' chemical potentials are on average 0.10 eV higher than those that are used, and one element's may be many times that, which would shift the formation energies, but not the levels.", "The charge 0 is stable by only 0.07 eV, which is within this method's error, so it may not be stable at all. Only the nearest neighbours are listed, so longer bonds may be left out. HSE06 often makes so wide a gap too narrow, by a few tenths of an eV or, in the widest, by over 2 eV, so levels may lie further from one edge or both than is given, and one just inside the true gap may be missed. The edges' error also passes into the formation energies of charged states, and of those with a shallow or localised carrier."]}, "run_times": {"this_property": ["Our DFT code, r²SCAN single point (22 atoms, 18 k-points): 14 s on 4 vCPUs (AMD EPYC).", "Our DFT code, r²SCAN single point (22 atoms, 64 k-points): 22 s on 16 vCPUs (Intel Xeon).", "Our DFT code, r²SCAN single point with band energies, 4 runs (22 atoms): from 17 s (32 k-points, bands at 4 k-points) to 44 s (18 k-points, bands at 61 k-points) on 16 vCPUs (Intel Xeon), summing to 1.9 min.", "Our DFT code, HSE06 single point with band energies (22 atoms, 18 k-points, bands at 1 k-point): 2.5 min on 32 vCPUs (Intel Xeon).", "Our DFT code, r²SCAN DFPT Γ-point phonons, permittivity and Born charges with their ground state (22 atoms, 30 k-points, further k-points of its own for the field's response): 5.4 min on 16 vCPUs (Intel Xeon).", "pydefect, finite-size charge corrections, 19 runs: 2 to 5 s each on 4 vCPUs (Intel Xeon), summing to 53 s.", "Its runs, timed or not, include those on the perfect crystal, and any on an element, but not those behind its hull of competing phases."]}}